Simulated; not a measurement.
{"formula": "CsNaHfF6", "space_group": "P-31c", "property": "effective masses", "method": {"name": "r²SCAN without spin–orbit coupling or phonons, as the bare bands' conductivity masses, averaged over each edge's carriers at 300 K", "program": "The DFT code and BoltzTraP2 26.3.1", "known_error": "We have no test on bands as narrow as its holes', whose masses depend strongly on the functional, and whose real carriers often hop as small polarons, while in our tests the electrons' masses of 12 semiconductors were 8% off HSE06's."}, "notes": ["A carrier's mass is the harmonic mean over directions.", "The distance to the next band is the least at one k-point, among the states within 0.1 eV of the edge.", "A density-of-states mass gives the effective density of states at 300 K, and can lie under the conductivity mass where a band isn't parabolic.", "The remaining notes are on the crystal's structure and ground state.", "The gap of a halide in r²SCAN is typically 25 to 35% too narrow, by our tests."], "values": {"electron_mass_mₑ": 0.59, "electron_masses_by_direction_mₑ": {"in the ab plane": 0.59, "along c": 0.61}, "electron_density_of_states_mass_mₑ": 0.59, "effective_density_of_conduction_states_at_300_K_per_cm3": 1.1e+19, "conduction_bottom_at": "Γ", "distance_to_the_next_conduction_band_eV": 0.67, "hole_mass_mₑ": 6.9, "hole_masses_by_direction_mₑ": {"in the ab plane": 8.6, "along c": 5.0}, "hole_density_of_states_mass_mₑ": 5.0, "effective_density_of_valence_states_at_300_K_per_cm3": 2.8e+20, "valence_top_at": "Γ", "distance_to_the_next_valence_band_eV": 0.0}, "structure": {"cell": {"a": 5.867, "c": 12.526}, "sites": [["Cs", "2b", 0, 0, 0], ["Na", "2c", "1/3", "2/3", 0.25], ["Hf", "2d", "2/3", "1/3", 0.25], ["F", "12i", 0.0364, 0.4049, 0.6588]], "relaxed_in": "r²SCAN", "starting_structure": "a calculated one from the Alexandria database"}, "ground_state": {"method": "r²SCAN", "program": "dft", "energy_above_hull_meV_per_atom": 29, "magnetic_order": "none"}, "run_times": {"this_property": ["r²SCAN single point with band energies, 2 runs (18 atoms, 32 k-points): 15 s (bands at 3 k-points) and 17 s (bands at 28 k-points) on 4 vCPUs (Intel Xeon).", "r²SCAN single point with band energies, 4 runs (18 atoms, 32 k-points): from 10 s (bands at 52 k-points) to 50 s (bands at 320 k-points) on 16 vCPUs (Intel Xeon), summing to 1.8 min.", "BoltzTraP2, band interpolation and Boltzmann transport (18 atoms, 13 bands, 142 irreducible k-points): 16 s on 4 vCPUs (AMD EPYC).", "Together these used 31 vCPU-minutes."]}}